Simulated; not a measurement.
{"formula": "Zn2Sn2Sb3As", "space_group": "C2", "property": "surface energy and band edges", "of": {"face": "(3 1 -1)", "terminations": ["2 Sb, with SbAs at 0.19 Å beneath it as cut", "Sn, with Zn2Sn at 0.14 Å beneath it as cut"]}, "method": {"name": "r²SCAN+rVV10 on a slab", "program": "dft"}, "notes": ["The cut breaks 3.0 Zn–Sb (2.62 to 2.65 Å), 1.5 Sn–As (2.65 Å) and 1.5 Sn–Sb (2.80 Å) bonds per nm², for the two new faces together.", "The slab's two sides differ, so its energy and stress are their means, and any pair of numbers is in the order of the terminations.", "The slab is bare and stoichiometric. A learned potential (PET-OMat) chose its cut.", "The values leave out spin–orbit coupling.", "The remaining notes are on the crystal's structure and ground state.", "With spin–orbit coupling a gap in r²SCAN+rVV10 is usually too narrow, so it needn't be nearer the real one than the gap without."], "caution": "Some of these results are doubtful; see the notes after them.", "structure": {"cell": {"a": 13.814, "b": 6.173, "c": 6.169, "beta": 116.41}, "sites": [["Zn", "4c", 0.1188, 0, 0.8542], ["Sn", "4c", 0.1221, 0.5256, 0.3826], ["Sb", "2a", 0, 0.2395, 0], ["Sb", "4c", 0.2496, 0.2633, 0.7794], ["As", "2b", 0, 0.7847, 0.5]], "relaxed_in": "r²SCAN+rVV10", "starting_structure": "a calculated one from the Open Quantum Materials Database", "slab": {"atoms": 40, "thickness_A": 17.8, "surface_cell": {"a": 7.57, "b": 8.73, "gamma": 90.0}}}, "values": {"mean_surface_energy_J_per_m2": null, "ionisation_energy_eV": null, "electron_affinity_eV": null}, "ground_state": {"method": "r²SCAN+rVV10", "program": "dft", "energy_above_hull_meV_per_atom": 11, "magnetic_order": "none"}, "notes_on_the_results": {"notes": ["As cut, the slab seems to have an electric field inside, from a polar cut or from charge that passes between its sides, and it wasn't relaxed. Another termination of this face needn't have one. Such a field tilts a slab's levels, and makes its energy depend on its thickness. So its figures are unreliable, and none is given as a value.", "The remaining notes are on the crystal's structure and ground state.", "In r²SCAN+rVV10, a gap as narrow as this crystal's is often half the real one, or less."], "on_the_method": {"known_error": "None applies, since it gives no value."}}, "run_times": {"this_property": ["The learned potential PET-OMat, first guess at the structure, which DFT may not use (8 atoms): 8 s on 4 vCPUs (AMD EPYC).", "The learned potential PET-OMat, screening and relaxations of candidate slabs, 4 runs (at most 128 atoms): from 42 s (1 face) to 3.1 min (15 faces) on 16 vCPUs, summing to 6.2 min.", "r²SCAN+rVV10 single point, 34 runs: from 15 s (16 atoms, 90 k-points) to 4.7 min (64 atoms, 36 k-points, cell with vacuum) on 16 vCPUs (AMD EPYC), summing to 46 min.", "r²SCAN+rVV10 single point, 4 runs (8 atoms): from 25 s (140 k-points) to 32 s (160 k-points) on 4 vCPUs (AMD EPYC), summing to 1.8 min.", "r²SCAN+rVV10 relaxation in a fixed cell, 13 runs (cell with vacuum): from 36 s (24 atoms, 12 k-points, 6 steps) to 5.5 min (64 atoms, 18 k-points, 8 steps) on 16 vCPUs (AMD EPYC), summing to 24 min.", "HSE06 single point with band energies, 2 runs (8 atoms, 75 k-points): 42 s (bands at 5 k-points) and 48 s (bands at 3 k-points) on 16 vCPUs (AMD EPYC).", "r²SCAN+rVV10 single point with band energies (8 atoms, 75 k-points, bands at 1 k-point): 12 s on 4 vCPUs (AMD EPYC).", "r²SCAN+rVV10 single point with band energies, 2 runs (64 atoms, 15 k-points, bands at 14 k-points, cell with vacuum): 2.5 to 3.0 min each on 16 vCPUs (AMD EPYC).", "HSE06 single point, 5 runs (cell with vacuum): from 1.7 min (24 atoms, 12 k-points) to 10 min (48 atoms, 8 k-points) on 16 vCPUs (AMD EPYC), summing to 23 min.", "Together these used 28 vCPU-hours.", "These runs were for 8 cuts of its faces together."]}}